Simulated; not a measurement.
{"series": "Exchange of NMe2 in Ti(NMe2)4 with a co-reactant, in the gas", "what_changes": "the co-reactant", "about": "These values are gathered from the members' own records, and the series may have further members that aren't given here. A pair of members is compared in the methods that have both. The methods disagree on it if two put it in opposite orders, each by more than any stated margin, and it's otherwise too close to tell if one is within that margin. Signs are counted likewise. A percentage is null where the mean size is within the margin. Agreement between methods doesn't show that they're right.", "quantities": [{"quantity": "the reaction's enthalpy at 298 K, in kJ/mol", "methods_and_checks": ["Single points, in Gaussian bases, on PBE0-D3(BJ) structures, with shared vibrational and spin–orbit terms. CCSD(T) is in a triple-zeta basis, with MP2's correction to quadruple zeta. A member may never have been made. The check that follows covers only the members that are marked as within it. On 30 measured exchange enthalpies (nearly all the mean, per ligand, of replacing all of a centre's halides, methyls or hydrides with HF or water), ωB97M-V is off by a mean of 5 kJ/mol (11%), and passes the marks that were set beforehand."], "members": [{"member": "H2, which leaves H on the centre and gives H–NMe2", "ωB97M-V": 81.3, "PBE0-D3(BJ)": 86.0, "r²SCAN-D4": 95.6, "ωB97M(2)": 88.8, "CCSD(T)": 94.9}, {"member": "SiH4, which leaves H on the centre and gives SiH3–NMe2", "ωB97M-V": 47.5, "PBE0-D3(BJ)": 56.3, "r²SCAN-D4": 60.7, "ωB97M(2)": 55.3, "CCSD(T)": 59.9}, {"member": "HF, which leaves F on the centre and gives H–NMe2", "ωB97M-V": -113.5, "PBE0-D3(BJ)": -108.1, "r²SCAN-D4": -117.7, "ωB97M(2)": -109.9, "CCSD(T)": -99.1}, {"member": "NH3, which leaves NH2 on the centre and gives H–NMe2", "ωB97M-V": 10.5, "PBE0-D3(BJ)": 13.7, "r²SCAN-D4": 13.7, "ωB97M(2)": 14.4, "CCSD(T)": 16.3}, {"member": "H2O, which leaves OH on the centre and gives H–NMe2", "ωB97M-V": -52.5, "PBE0-D3(BJ)": -47.5, "r²SCAN-D4": -52.8, "ωB97M(2)": -49.3, "CCSD(T)": -43.9}, {"member": "H2S, which leaves SH on the centre and gives H–NMe2", "ωB97M-V": -34.9, "PBE0-D3(BJ)": -39.6, "r²SCAN-D4": -38.5, "ωB97M(2)": -40.0, "CCSD(T)": -32.9}], "agreement": {"margin": 4.0, "all methods": {"on_each_member's_sign": {"agree": 6, "disagree": 0}, "on_each_pair's_order": {"agree": 15, "disagree": 0}}, "PBE0-D3(BJ) against ωB97M-V": {"on_each_member's_sign": {"agree": 6, "disagree": 0}, "on_each_pair's_order": {"agree": 15, "disagree": 0}, "mean_difference": 3.73, "mean_absolute_difference_as_percent_of_the_mean_size": 9.3, "mean_absolute_difference_in_changes_between_members_as_percent_of_their_mean_size": 5.6}, "r²SCAN-D4 against ωB97M-V": {"on_each_member's_sign": {"agree": 6, "disagree": 0}, "on_each_pair's_order": {"agree": 15, "disagree": 0}, "mean_difference": 3.77, "mean_absolute_difference_as_percent_of_the_mean_size": 11.4, "mean_absolute_difference_in_changes_between_members_as_percent_of_their_mean_size": 11.1}, "ωB97M(2) against ωB97M-V": {"on_each_member's_sign": {"agree": 6, "disagree": 0}, "on_each_pair's_order": {"agree": 15, "disagree": 0}, "mean_difference": 3.48, "mean_absolute_difference_as_percent_of_the_mean_size": 9.1, "mean_absolute_difference_in_changes_between_members_as_percent_of_their_mean_size": 5.9}, "CCSD(T) against ωB97M-V": {"on_each_member's_sign": {"agree": 6, "disagree": 0}, "on_each_pair's_order": {"agree": 15, "disagree": 0}, "mean_difference": 9.47, "mean_absolute_difference_as_percent_of_the_mean_size": 16.7, "mean_absolute_difference_in_changes_between_members_as_percent_of_their_mean_size": 6.8}}}, {"quantity": "the saddle point's enthalpy over the separate reactants at 298 K, in kJ/mol", "methods_and_checks": ["Single points, in Gaussian bases, on PBE0-D3(BJ) structures, with shared vibrational and spin–orbit terms. CCSD(T) is in a triple-zeta basis, with MP2's correction to quadruple zeta. A member may never have been made. The check that follows covers only the members that are marked as within it. A check on 9 measured activation energies (of β-hydride elimination from alkyls of B, Al and Ga, and of the decay of SiH4, Si2H6 and GeH4) missed its marks, as only 5 gave a saddle in PBE0. With ωB97M-V added for such saddles, 9 of the same cases give one, and ωB97M-V is off by a mean of 10 kJ/mol (6.3%), and most on Si2H6, whose saddle lies under its products. Its changes between like molecules are 83% off, and too few are clear for a verdict. Any complex of the two reactants isn't calculated here. Where a Lewis acid meets a base such as NH3 or H2O, the barrier from their complex can be higher by 100 kJ/mol or more."], "members": [{"member": "H2, which leaves H on the centre and gives H–NMe2", "ωB97M-V": 113.2, "PBE0-D3(BJ)": 101.9, "r²SCAN-D4": 101.5, "ωB97M(2)": 109.1, "CCSD(T)": 108.3}, {"member": "HF, which leaves F on the centre and gives H–NMe2", "note": "The saddle lies below the separate reactants, which first bind to each other.", "ωB97M-V": -38.9, "PBE0-D3(BJ)": -43.6, "r²SCAN-D4": -51.8, "ωB97M(2)": -40.3, "CCSD(T)": -36.3}, {"member": "NH3, which leaves NH2 on the centre and gives H–NMe2", "ωB97M-V": 55.0, "PBE0-D3(BJ)": 46.2, "r²SCAN-D4": 44.5, "ωB97M(2)": 50.8, "CCSD(T)": 48.2}, {"member": "H2O, which leaves OH on the centre and gives H–NMe2", "ωB97M-V": 4.4, "PBE0-D3(BJ)": -0.7, "r²SCAN-D4": -7.1, "ωB97M(2)": 1.4, "CCSD(T)": 1.0}, {"member": "H2S, which leaves SH on the centre and gives H–NMe2", "ωB97M-V": 5.1, "PBE0-D3(BJ)": -10.5, "r²SCAN-D4": -12.6, "ωB97M(2)": 2.0, "CCSD(T)": 0.8}], "agreement": {"margin": 4.0, "all methods": {"on_each_member's_sign": {"agree": 3, "disagree": 2}, "on_each_pair's_order": {"agree": 9, "disagree": 0, "too_close_to_tell": 1}}, "PBE0-D3(BJ) against ωB97M-V": {"on_each_member's_sign": {"agree": 3, "disagree": 1, "too_close_to_tell": 1}, "on_each_pair's_order": {"agree": 9, "disagree": 0, "too_close_to_tell": 1}, "mean_difference": -9.1, "mean_absolute_difference_as_percent_of_the_mean_size": 21.0, "mean_absolute_difference_in_changes_between_members_as_percent_of_their_mean_size": 7.9}, "r²SCAN-D4 against ωB97M-V": {"on_each_member's_sign": {"agree": 3, "disagree": 2}, "on_each_pair's_order": {"agree": 9, "disagree": 0, "too_close_to_tell": 1}, "mean_difference": -12.9, "mean_absolute_difference_as_percent_of_the_mean_size": 29.7, "mean_absolute_difference_in_changes_between_members_as_percent_of_their_mean_size": 4.5}, "ωB97M(2) against ωB97M-V": {"on_each_member's_sign": {"agree": 3, "disagree": 0, "too_close_to_tell": 2}, "on_each_pair's_order": {"agree": 9, "disagree": 0, "too_close_to_tell": 1}, "mean_difference": -3.16, "mean_absolute_difference_as_percent_of_the_mean_size": 7.3, "mean_absolute_difference_in_changes_between_members_as_percent_of_their_mean_size": 1.9}, "CCSD(T) against ωB97M-V": {"on_each_member's_sign": {"agree": 3, "disagree": 0, "too_close_to_tell": 2}, "on_each_pair's_order": {"agree": 9, "disagree": 0, "too_close_to_tell": 1}, "mean_difference": -3.36, "mean_absolute_difference_as_percent_of_the_mean_size": 10.2, "mean_absolute_difference_in_changes_between_members_as_percent_of_their_mean_size": 5.7}}}]}